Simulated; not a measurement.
{"formula": "Ti5Fe4Ga", "space_group": "P4/mmm", "property": "plasma frequency and Fermi velocity", "method": {"name": "r²SCAN", "program": "The DFT code and BoltzTraP2 26.3.1", "known_error": "In our tests on 28 metals, its plasma frequencies missed the measured ones by 13% in the median and were mostly too high, most of all in the magnets Fe and FeSn, at 1.7 and 2.6 times the measured."}, "notes": ["BoltzTraP2 interpolated the bands from 366 irreducible k-points. The sums over the Fermi surface are at 300 K, without spin–orbit coupling. The plasma frequency is Drude's, unscreened. All electrons are taken to have one mean free path λ, which isn't calculated. Correlations that make electrons heavier are left out.", "These are the figures of the magnetic order that is given, and can change much with that order.", "The remaining notes are on the crystal's structure and ground state.", "r²SCAN puts the magnetic metals Cr, Fe and Co too low in energy beside many of their compounds, so one that has been made can seem unstable, most of all where that element is among its competing phases.", "r²SCAN can give a metal moments that are too large, or that the real one lacks, and can choose the wrong order."], "caution": "The crystal's structure or ground state is in some doubt; see the notes after the results.", "values": {"plasma_frequency_eV": 3.7, "rms_fermi_velocity_1e5_m_per_s": 3.75, "resistivity_times_mean_free_path_1e-16_ohm_m2": 15.5, "lowest_plasma_frequency_eV": 2.34, "highest_plasma_frequency_eV": 4.21, "resistivity_times_mean_free_path_along_best_axis_1e-16_ohm_m2": 12.3, "resistivity_times_mean_free_path_along_worst_axis_1e-16_ohm_m2": 32.1, "spin_polarisation_of_current_percent": 73}, "structure": {"cell": {"a": 3.038, "c": 15.09}, "sites": [["Ti", "1a", 0, 0, 0], ["Ti", "2g", 0, 0, 0.1966], ["Ti", "2g", 0, 0, 0.389], ["Fe", "2h", 0.5, 0.5, 0.0991], ["Fe", "2h", 0.5, 0.5, 0.2997], ["Ga", "1d", 0.5, 0.5, 0.5]], "relaxed_in": "r²SCAN", "starting_structure": "a calculated one from the Alexandria database"}, "ground_state": {"method": "r²SCAN", "program": "dft", "energy_above_hull_meV_per_atom": 26, "magnetic_order": "ferrimagnetic", "kind_of_order_is_decided_in_this_method": false}, "notes_on_the_results": {"notes": ["The plasma frequency is 4.21 eV in the ab plane and 2.34 along c, with a root mean square of 3.70.", "The resistivity times λ is 12.3 × 10⁻¹⁶ Ω m² in the ab plane and 32.1 along c, with a harmonic mean of 15.5.", "The mean plasma frequency is 3.44 eV for the majority spin and 1.36 eV for the minority spin, which add in squares. In these sums the two spins have 0.28 and 0.24 states per eV and atom, with root-mean-square velocities of 4.73 and 2.04 × 10⁵ m/s. With one relaxation time, the current's spin polarisation is 73%, in favour of the majority spin.", "The remaining notes are on the crystal's structure and ground state.", "The magnetic order is undecided, since the lowest states are too close to rank with confidence."]}, "run_times": {"this_property": ["r²SCAN single point with band energies, 5 runs (10 atoms, 676 k-points, spin-polarised): from 19 s (bands at 63 k-points) to 33 s (bands at 320 k-points) on 16 vCPUs (AMD EPYC), summing to 2.2 min.", "BoltzTraP2, band interpolation and Boltzmann transport, 3 runs (10 atoms, 22 bands): from 7 s (63 irreducible k-points) to 7 s (366 irreducible k-points) on 4 vCPUs (AMD EPYC), summing to 21 s.", "Together these used 37 vCPU-minutes."]}}